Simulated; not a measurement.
{"material": "amorphous Hf₀.₅Sr₀.₅O₁.₀₉N₀.₂₇ on 4H-SiC", "family": "amorphous insulators on GaN and silicon carbide", "design": {"channel": "4H-SiC", "host": "Sr", "guest": "Hf", "share": 0.5, "nitrogen": 0.2}, "what": "band alignment of amorphous Hf₀.₅Sr₀.₅O₁.₀₉N₀.₂₇ on 4H-SiC(0001)", "method": "The line-up is the mean of 10 stacks in r²SCAN, and the insulator's edges are the median of 6 vibrating cells in dielectric-dependent PBE0. All were quenched with the learned potential PET-MAD. The channel's edges are HSE06's, with spin–orbit coupling. The code is our DFT code, but for the channel's lattice and spin–orbit shift and the permittivity, which are VASP's. The interfaces are abrupt, with no interlayer. A stack has a gap if r²SCAN gives it over 0.3 eV at its one k-point. The others are averaged in, and the barriers are unsound if they are the majority. The optical permittivity is from r²SCAN in VASP.", "check_against_measurements": {"summary": "Barriers for holes were compared with 18 photoemission values from three groups, mostly of simple oxides on GaN. A change of insulator within one group's values was 0.63 eV off, against 1.03 eV for predicting no change, but among the metal oxides alone it was hardly better than predicting no change. Barriers for electrons failed the same check (1.6 eV off, no better than no change), and oxynitrides, the interface's own dipole and the other properties are unchecked.", "properties": {"barrier for holes": {"bar": "missed, with an error in a change of 0.63 eV, where 0.5 was allowed and predicting no change gives 1.03", "least_change_taken_as_resolved": "0.65 eV"}}, "failed": {"barrier for electrons": "an error in a change of 1.63 eV, against a bar of 0.50 and 1.60 for predicting no change"}}, "known_limit": "Against 12 measured cases on GaN and SiC, ten of this method's conduction edges were within about 0.8 eV, as often high as low. MgO's was about 3 eV too low, and that of an oxide of Al and Ti 1.5 eV too high. So a change in the barrier for electrons between insulators was no better than predicting none.", "caveats": ["By our own rule, a cell is partly crystallised if its cations' strongest Bragg peak is over half a perfect crystal's. Glassy ones have 0.15 to 0.4 of it, and some lie between.", "The hybrid's gaps of these glasses can miss those of real films by about 2 eV either way. Silica's is 9.9 eV against a measured 8.9 (Afanas'ev and Stesmans, 2000), and MgO's barriers on GaN are 2.3 eV for holes and 0.1 for electrons, against a measured 1.2 and 2.8 (Supardan and colleagues, 2019)."], "against_photoemission": "This very pair wasn't compared. In the check's Al₂Hf₂O₇ on 4H-SiC, the insulator's conduction edge over the channel's valence edge is 0.24 eV below one group's measured value, and the barrier for holes is 1.01 eV above one group's measured value. In the check's HfO₂ on 4H-SiC, the insulator's conduction edge over the channel's valence edge is 0.23 eV above one group's measured value, and the barrier for holes is 0.57 eV above one group's measured value. Nitrogen moves the valence edge, and this design may miss by another amount.", "percent_of_stacks_with_a_gap": 100.0, "channel_gap_ev": 3.137, "values": {"electron_barrier_ev": -0.206, "hole_barrier_ev": 1.229, "insulator_gap_ev": 4.159, "density_g_cm3": 6.482, "optical_permittivity": 3.843}, "standard_errors_of_sampling": {"electron_barrier_ev": 0.224, "hole_barrier_ev": 0.242, "insulator_gap_ev": 0.106, "density_g_cm3": 0.034, "optical_permittivity": 0.026}, "partly_crystallised_but_counted_with_the_rest": {"stacks": "0 of 10", "cells_of_the_glass": "0 of 6"}, "definitions": "The barrier for holes is the channel's valence edge less the insulator's, and that for electrons is the insulator's conduction edge less the channel's. By our own rule, the glass's valence edge passes over one filled level for every 20 anions, which in oxides usually puts it 0.2 to 0.7 eV under the highest, and with nitrogen can put it further. Its conduction edge passes over up to as many empty levels that are spread over fewer than ten atoms.", "run_times": ["r²SCAN and HSE06 on the channel's crystal in our DFT code (8 atoms): 8 s on 16 vCPUs (Intel Xeon).", "melt, quench and vibrations of the glass with PET-MAD, 6 runs (104 atoms): 900 to 2,982 s each on 4 vCPUs (AMD EPYC, Intel Xeon).", "r²SCAN relaxation of the glass in our DFT code, 6 runs (104 atoms): 321 to 3,082 s each on 16 vCPUs (AMD EPYC, Intel Xeon).", "levels of the glass in our DFT code, once with HSE06 and twice with dielectric-dependent PBE0, 6 runs (104 atoms): 497 to 1,099 s each on 16 vCPUs (AMD EPYC, Intel Xeon).", "melt and quench of the insulator on the channel with PET-MAD, 10 runs (278 atoms): 1,179 to 1,968 s each on 16 vCPUs (AMD EPYC).", "r²SCAN relaxation of the stack in our DFT code, 10 runs (374 atoms): 199 to 702 s each on 16 vCPUs (AMD EPYC, Intel Xeon)."]}